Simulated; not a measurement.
{"material": "Fm-3m TaN(100) on P6₃/mmc La(0001)", "family": "joints between two conductors", "design": {"substrate": "La", "film": "TaN Fm-3m", "fit": 1}, "method": "One abrupt interface between two stoichiometric slabs in vacuum, at 0 K, with the film strained to the substrate. Indices are on the axes of each space group's standard setting. Each crystal was relaxed beforehand in r²SCAN+rVV10 in VASP. The learned potential PET-MAD ranked its faces and endings, and with D3 chose the arrangement, and but for magnetic metals and some other magnets set the film's thinning and inner displacements and each slab's far face, which DFT holds as they are. r²SCAN+rVV10 in our DFT code (PAW, 480 eV, dipole correction) relaxed up to 6 Å on each side of the interface, and the same atoms of each slab alone, for up to three pairs of endings. The values are those of the pair with the highest work of separation less the cost of its two cuts, which is the potential's less what the bare slabs gain in DFT.", "check_against_measurements": {"summary": "The works were compared with published values for 30 pairs. The 6 pairs of solid elements, whose values rest on estimated surface energies, were 0.27 J/m² off (root mean square), but the 24 of a metal on a carbide, nitride or boride, mostly measured as liquid drops and then raised by 28% (the median by which the solid metals' calculated surface energies exceed their liquids' measured surface tensions), were 1.3 J/m² too high on average, and their differences hardly beat predicting none (1.15 against 1.26 J/m²). The work functions of 41 faces, nearly all of elements, were 0.31 eV off, and 0.11 eV too low on average. Works between other compounds, and the distance, are unchecked. About a fifth of the library was added after this comparison: most of its magnets, ordered alloys and semimetals, every crystal of over 24 atoms, and those with Pr, Nd or a noble gas.", "properties": {"work of separation": {"bar": "missed, with an error in a change of 1.18 J/m², against a bar of 0.45 and 1.44 for predicting no change", "least_change_taken_as_resolved": "1.45 J/m²"}, "contact potential": {"bar": "missed, with an error in a change of 0.41 eV, against a bar of 0.30 and 0.82 for predicting no change", "least_change_taken_as_resolved": "0.45 eV"}}}, "warnings": ["Nothing tests whether the two crystals would react, or whether this interface could be grown. Other faces, endings or oxygen contents can give very different values."], "caution": "Some of these results are doubtful; see the notes after them.", "substrate": {"formula": "La", "space_group": "P6_3/mmc", "lattice_lengths_A": [3.75, 3.75, 11.956], "face": "(0001)", "cells_in_the_ending": 1, "outer_planes_before_relaxing": "La, La at 3.0 Å", "bare_work_function_eV": 3.35}, "film": {"formula": "TaN", "space_group": "Fm-3m", "lattice_lengths_A": [4.389, 4.389, 4.389], "face": "(100)", "cells_in_the_ending": 1, "outer_planes_before_relaxing": "TaN, TaN at 2.2 Å", "note": "The lattice lengths are the unstrained crystal's, and the bare levels the strained film's.", "bare_work_function_eV": 2.93}, "fit": "6 cells of TaN(100) on 5 of La(0001), with [01-1] along [1-100], in 60.9 Å² and 92 atoms; the film is strained by +4.7% and +0.7% in the plane and −0.8% along its normal", "values": {"work_of_separation_J_per_m2": 2.41, "shortest_distance_across_A": 2.54, "contact_potential_eV": -0.43}, "standard_errors": {}, "definitions": {"work_of_separation_J_per_m2": "The energy to part the interface into two relaxed slabs, with the film still strained.", "shortest_distance_across_A": "The shortest distance between an atom of the substrate and one of the film.", "contact_potential_eV": "The film's work function less the substrate's, on the bare faces that join."}, "search": ["the learned potential PET-MAD, with D3's dispersion, relaxed 32 placings, and has a work of separation of 2.40 J/m² for this one", "La ends, before relaxing and in one cell of its face, in La, La at 3.0 Å", "TaN ends, before relaxing and in one cell of its face, in TaN, TaN at 2.2 Å"], "other_endings": [], "bonding": "shortest distance across 2.54 Å (N–La, the film's atom first); contacts within 1.17 times their covalent radii and 0.7 Å of both atoms' shortest: N–La 9.9 per nm² at 2.54–3.17 Å, Ta–La 6.6 per nm² at 3.15–3.24 Å", "structure": {"cell_A": [[0.0, 6.496, 0.0], [-9.376, -3.248, 0.0], [0.0, 0.0, 35.84]], "symbols": "La La La La La La La La La La La La La La La La La La La La Ta N Ta N Ta N Ta N Ta N Ta N Ta N Ta N Ta N Ta N Ta N Ta N Ta N Ta N Ta N Ta N Ta N Ta N Ta N Ta N Ta N Ta N Ta N Ta N Ta N Ta N Ta N Ta N Ta N Ta N Ta N Ta N Ta N Ta N Ta N Ta N", "substrate_atoms": 20, "positions_from_the_learned_potential_A": [[-7.5, 2.16, 6.75], [-7.49, -0.01, 9.52], [-5.58, -0.94, 12.2], [-7.03, 3.98, 15.56], [-3.75, 2.16, 6.75], [-3.74, -0.01, 9.52], [-1.94, 5.61, 12.2], [-3.74, 3.95, 15.5], [-5.62, -1.09, 6.75], [-5.61, 3.24, 9.52], [-3.75, 2.35, 12.67], [-6.15, 0.67, 15.66], [-9.37, -1.09, 6.75], [-9.36, 3.24, 9.52], [-7.63, 2.37, 12.56], [-0.49, 3.99, 15.51], [-1.87, 5.41, 6.75], [-1.86, 3.24, 9.52], [-9.23, -0.87, 12.55], [-1.31, 0.68, 15.61], [-0.67, 3.78, 28.79], [-8.48, -1.07, 29.09], [-8.49, -0.82, 26.84], [-0.67, 4.07, 26.72], [-0.67, 3.76, 24.57], [-8.48, -1.14, 24.64], [-8.52, -0.78, 22.45], [-0.65, 4.19, 22.44], [-0.54, 3.83, 20.26], [-8.42, -1.16, 20.29], [-8.53, -0.87, 18.16], [-0.62, 4.04, 18.1], [-0.67, 0.53, 28.79], [-8.48, 2.18, 29.09], [-8.49, 2.42, 26.84], [-0.67, 0.82, 26.72], [-0.67, 0.51, 24.57], [-8.48, 2.11, 24.64], [-8.27, 2.34, 22.45], [-0.5, 0.64, 22.44], [-0.83, 0.69, 20.27], [-8.57, 2.41, 20.29], [-8.37, 2.27, 18.15], [-0.68, 0.65, 18.15], [-3.8, 3.78, 28.79], [-2.23, 2.18, 29.09], [-2.24, 2.42, 26.84], [-3.8, 4.07, 26.72], [-3.8, 3.76, 24.57], [-2.23, 2.11, 24.64], [-2.01, 2.34, 22.47], [-3.63, 3.9, 22.43], [-3.92, 3.93, 20.25], [-2.31, 2.4, 20.33], [-2.09, 2.39, 18.21], [-3.72, 3.88, 18.06], [-3.8, 0.53, 28.79], [-2.23, 5.43, 29.09], [-2.24, 5.67, 26.84], [-3.8, 0.82, 26.72], [-3.8, 0.51, 24.57], [-2.23, 5.36, 24.64], [-2.27, -0.78, 22.46], [-3.78, 0.95, 22.46], [-3.7, 0.57, 20.29], [-2.16, 5.35, 20.32], [-2.3, 5.55, 18.2], [-3.76, 0.74, 18.11], [-6.92, 3.78, 28.79], [-5.36, 2.18, 29.09], [-5.36, 2.42, 26.84], [-6.92, 4.07, 26.72], [-6.92, 3.76, 24.57], [-5.36, 2.11, 24.64], [-5.4, 2.47, 22.47], [-6.9, -2.3, 22.45], [-6.82, 3.8, 20.29], [-5.31, 2.08, 20.33], [-5.31, 2.44, 18.21], [-6.94, 3.99, 18.14], [-6.92, 0.53, 28.79], [-5.36, -1.07, 29.09], [-5.36, -0.82, 26.84], [-6.92, 0.82, 26.72], [-6.92, 0.51, 24.57], [-5.36, -1.14, 24.64], [-5.14, -0.9, 22.47], [-6.75, 0.64, 22.44], [-7.06, 0.69, 20.28], [-5.45, -0.85, 20.34], [-5.24, -1.03, 18.21], [-6.81, 0.65, 18.17]], "relaxed_positions_A": [[-7.5, 2.16, 6.75], [-7.49, -0.01, 9.52], [-5.74, -0.98, 12.57], [-7.13, 4.04, 15.87], [-3.75, 2.16, 6.75], [-3.74, -0.01, 9.52], [-2.05, 5.51, 12.56], [-3.69, 3.99, 15.68], [-5.62, -1.09, 6.75], [-5.61, 3.24, 9.52], [-3.83, 2.13, 12.6], [-6.03, 0.77, 16.03], [-9.37, -1.09, 6.75], [-9.36, 3.24, 9.52], [-7.72, 2.21, 12.63], [-0.29, 4.06, 15.67], [-1.87, 5.41, 6.75], [-1.86, 3.24, 9.52], [-9.4, -1.07, 12.64], [-1.41, 0.8, 15.84], [-0.67, 3.9, 29.07], [-8.49, -0.95, 29.38], [-8.49, -0.7, 27.13], [-0.67, 4.19, 27.0], [-0.67, 3.88, 24.86], [-8.48, -1.02, 24.92], [-8.63, -0.69, 22.78], [-0.66, 4.33, 22.68], [-0.51, 4.05, 20.5], [-8.44, -1.0, 20.59], [-8.58, -0.75, 18.45], [-0.66, 4.26, 18.26], [-0.67, 0.66, 29.07], [-8.49, 2.3, 29.38], [-8.49, 2.55, 27.13], [-0.67, 0.95, 27.0], [-0.67, 0.64, 24.86], [-8.48, 2.23, 24.92], [-8.31, 2.56, 22.79], [-0.67, 0.79, 22.7], [-0.86, 0.81, 20.5], [-8.52, 2.59, 20.59], [-8.49, 2.38, 18.45], [-0.75, 0.72, 18.35], [-3.8, 3.9, 29.07], [-2.23, 2.3, 29.38], [-2.24, 2.55, 27.13], [-3.8, 4.19, 27.0], [-3.8, 3.88, 24.86], [-2.23, 2.23, 24.92], [-2.06, 2.59, 22.81], [-3.79, 4.03, 22.67], [-3.91, 4.01, 20.48], [-2.26, 2.56, 20.6], [-1.93, 2.59, 18.44], [-3.65, 3.96, 18.22], [-3.8, 0.66, 29.07], [-2.23, 5.55, 29.38], [-2.24, 5.79, 27.13], [-3.8, 0.95, 27.0], [-3.8, 0.64, 24.86], [-2.23, 5.48, 24.92], [-2.37, -0.71, 22.76], [-3.78, 1.08, 22.73], [-3.67, 0.8, 20.56], [-2.17, 5.53, 20.58], [-2.46, 5.72, 18.48], [-3.88, 0.86, 18.36], [-6.92, 3.9, 29.07], [-5.36, 2.3, 29.38], [-5.36, 2.55, 27.13], [-6.92, 4.19, 27.0], [-6.92, 3.88, 24.86], [-5.36, 2.23, 24.92], [-5.51, 2.55, 22.77], [-6.91, -2.16, 22.75], [-6.82, 4.02, 20.62], [-5.38, 2.27, 20.62], [-5.22, 2.58, 18.51], [-6.96, 4.04, 18.45], [-6.92, 0.66, 29.07], [-5.36, -0.95, 29.38], [-5.36, -0.7, 27.13], [-6.92, 0.95, 27.0], [-6.92, 0.64, 24.86], [-5.36, -1.02, 24.92], [-5.16, -0.7, 22.78], [-6.9, 0.77, 22.72], [-7.11, 0.81, 20.54], [-5.44, -0.68, 20.63], [-5.24, -0.98, 18.52], [-6.84, 0.81, 18.45]], "largest_force_eV_per_A": 0.076}, "notes_on_the_results": {"warnings": ["The joined cell has rearranged, moving an atom of La in La by 2.5 Å, and another search could end elsewhere."]}, "run_times": ["structure search with the learned potential PET-MAD and D3 (92 atoms): 163 s on 16 vCPUs (AMD EPYC).", "r²SCAN+rVV10 relaxation of a slab in our DFT code (92 atoms): 1,821 s on 16 vCPUs (AMD EPYC).", "r²SCAN+rVV10 relaxation of a slab in our DFT code, 2 runs (20 to 92 atoms): 145 to 482 s each on 16 vCPUs (AMD EPYC).", "r²SCAN+rVV10 single point of a slab in our DFT code, 2 runs (20 to 92 atoms): 35 to 602 s each on 16 vCPUs (AMD EPYC).", "r²SCAN+rVV10 relaxation of a slab in our DFT code, 2 runs (72 atoms): 237 to 239 s each on 16 vCPUs (AMD EPYC).", "r²SCAN+rVV10 single point of a slab in our DFT code (72 atoms): 57 s on 16 vCPUs (Intel Xeon)."]}